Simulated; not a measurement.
{"formula": "La13Au2", "space_group": "P-1", "property": "plasma frequency and Fermi velocity", "method": {"name": "r²SCAN", "program": "The DFT code and BoltzTraP2 26.3.1", "known_error": "In our tests on 28 metals, its plasma frequencies missed the measured ones by 13% in the median and were mostly too high, most of all in the magnets Fe and FeSn, at 1.7 and 2.6 times the measured."}, "notes": ["BoltzTraP2 interpolated the bands from 4706 irreducible k-points. The sums over the Fermi surface are at 300 K, without spin–orbit coupling. The plasma frequency is Drude's, unscreened. All electrons are taken to have one mean free path λ, which isn't calculated. Correlations that make electrons heavier are left out.", "These are the figures of the magnetic order that is given, and can change much with that order."], "caution": "The crystal's structure or ground state is in some doubt; see the notes after the results.", "structure": {"cell": {"a": 6.707, "b": 8.793, "c": 9.809, "alpha": 68.4, "beta": 77.91, "gamma": 81.22}, "sites": [["La", "1a", 0, 0, 0], ["La", "2i", 0.0488, 0.4275, 0.6967], ["La", "2i", 0.2163, 0.1732, 0.2371], ["La", "2i", 0.2531, 0.5976, 0.951], ["La", "2i", 0.2625, 0.9867, 0.6397], ["La", "2i", 0.4764, 0.3615, 0.4227], ["La", "2i", 0.4732, 0.7892, 0.1602], ["Au", "2i", 0.1264, 0.7793, 0.4446]], "relaxed_in": "r²SCAN", "starting_structure": "a calculated one from the Alexandria database"}, "values": {"plasma_frequency_eV": 1.58, "rms_fermi_velocity_1e5_m_per_s": 1.65, "resistivity_times_mean_free_path_1e-16_ohm_m2": 35.4, "lowest_plasma_frequency_eV": 1.42, "highest_plasma_frequency_eV": 1.71, "resistivity_times_mean_free_path_along_best_axis_1e-16_ohm_m2": 31.3, "resistivity_times_mean_free_path_along_worst_axis_1e-16_ohm_m2": 40.9}, "ground_state": {"method": "r²SCAN", "program": "dft", "energy_above_hull_meV_per_atom": 36, "magnetic_order": "antiferromagnetic"}, "notes_on_the_results": {"notes": ["The plasma frequency is 1.71 eV at 4° from [011], 1.59 at 17° from [1−11] and 1.42 at 26° from the normal to the bc plane, with a root mean square of 1.58. On their own k-mesh, these sums have 1.22 states per eV and atom at the Fermi level.", "The resistivity times λ is 31.3 × 10⁻¹⁶ Ω m² at 9° from [011], 35.4 at 21° from [1−11] and 40.9 at 26° from the normal to the bc plane, with a harmonic mean of 35.4.", "The remaining notes are on the crystal's structure and ground state.", "DFT often gives a metal weak moments that the real one lacks, so this one's may not be real."]}, "run_times": {"this_property": ["r²SCAN single point with band energies, 17 runs (15 atoms, 180 k-points, spin-polarised): from 7.5 min (bands at 86 k-points) to 21 min (bands at 568 k-points) on 16 vCPUs, summing to 2.9 h.", "BoltzTraP2, band interpolation and Boltzmann transport, 4 runs (15 atoms, 24 bands): from 5 s (86 irreducible k-points) to 19 s (1,651 irreducible k-points) on 4 vCPUs (AMD EPYC), summing to 37 s.", "BoltzTraP2, band interpolation and Boltzmann transport (15 atoms, 24 bands, 4,706 irreducible k-points): 53 s on 32 vCPUs (AMD EPYC).", "Together these used 48 vCPU-hours."]}}